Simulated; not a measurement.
{"formula": "Na2HfBr6", "space_group": "P-31m", "property": "spin–orbit splittings at the band edges", "method": {"name": "r²SCAN with spin–orbit coupling", "program": "dft", "known_error": "In our tests on 11 semiconductors with no atom heavier than tellurium, r²SCAN's split-off energies were typically 5% under the measured ones (in Carrier and Wei, arXiv:cond-mat/0403409), while its gaps are usually too narrow, and its spin splittings have had only one test against measurement (Sakano et al., arXiv:1205.3005)."}, "notes": ["The bands, and so the gap, were made self-consistent with spin–orbit coupling, with no atom moved.", "The crystal has an inversion, which with time reversal keeps every level twofold, so no band's spins are split.", "The remaining notes are on the crystal's structure and ground state.", "The gap of a halide in r²SCAN+rVV10 is typically 25 to 35% too narrow, by our tests.", "With spin–orbit coupling a gap in r²SCAN+rVV10 is usually too narrow, so it needn't be nearer the real one than the gap without."], "caution": "Some of these results are doubtful; see the notes after them.", "structure": {"cell": {"a": 7.066, "c": 6.297}, "sites": [["Na", "2c", "1/3", "2/3", 0], ["Hf", "1a", 0, 0, 0], ["Br", "6k", 0.3009, 0, 0.2435]], "relaxed_in": "r²SCAN+rVV10", "starting_structure": "a guess, made by putting other elements into another crystal's structure, and relaxing or resizing it with learned potentials"}, "values": {"r²SCAN_gap_without_the_coupling_eV": 3.66, "r²SCAN_gap_with_the_coupling_eV": 3.49, "valence_top_at": "Γ", "conduction_bottom_at": "L", "valence_spin_splitting_meV": 0, "valence_spin_splitting_coefficient_α_eV_Å": 0, "conduction_spin_splitting_meV": 0, "conduction_spin_splitting_coefficient_α_eV_Å": 0}, "ground_state": {"method": "r²SCAN+rVV10", "program": "dft", "energy_above_hull_meV_per_atom": 0, "magnetic_order": "none"}, "notes_on_the_results": {"notes": ["Without the coupling, the valence edge at Γ has three levels within 290 meV. With it, the second pair of levels there lies 223 meV lower than the first, and the third 510 meV lower. The closest fit to one threefold level has a split-off energy of 340 meV. That doesn't count as a value, since without the coupling another level lies only 203 meV beyond them, and may be among those pairs.", "Without the coupling, the conduction edge isn't a threefold level that lies clear of the other bands, so it gets no split-off energy.", "The remaining notes are on the crystal's structure and ground state.", "Learned potentials relaxed some other structures of this formula and put them higher, and DFT didn't calculate them, so one may still be lower."]}, "run_times": {"this_property": ["r²SCAN single point, 2 runs (9 atoms): 8 s (4×4×4 k-mesh) and 11 s (150 k-points) on 4 vCPUs (AMD EPYC).", "r²SCAN single point with band energies, 2 runs (9 atoms, 4×4×4 k-mesh): 11 s (bands at 21 k-points) and 15 s (bands at 49 k-points) on 4 vCPUs (AMD EPYC).", "r²SCAN+SOC single point with band energies (9 atoms, 4×4×4 k-mesh, with a search for the band edges over many further k-points): 8 s on 16 vCPUs (AMD EPYC).", "Together these used 5.1 vCPU-minutes."]}}